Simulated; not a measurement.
{"formula": "CaOsBr6", "space_group": "C2/m", "property": "altermagnetism and spin splitting", "method": {"name": "r²SCAN+rVV10", "program": "dft", "known_error": "Its classing of a given order agreed with a second analysis for all 137 antiferromagnets in our tests, so it is as sure as the calculated order and structure."}, "notes": ["These values belong to the calculated collinear order, which may well not be the real one, and another order would have others.", "In the calculated order, spins are opposed in all of the Os–Os pairs at 6.67 Å and in none at 6.85 Å. The real crystal's pattern can be another.", "The values leave out spin–orbit coupling.", "The remaining notes are on the crystal's structure and ground state.", "The ground state's two gaps alone don't show whether spin–orbit coupling has inverted the bands.", "Without a U, the gap in r²SCAN+rVV10 of a compound with moments on an open d shell can be several times too narrow.", "With spin–orbit coupling a gap in r²SCAN+rVV10 is usually too narrow, unless the bands are inverted, so it needn't be nearer the real one than the gap without.", "The magnetic orders were compared without spin–orbit coupling, which is strong on Os, and can change which is lowest.", "r²SCAN+rVV10 can choose the wrong magnetic order, or give one to a crystal that really has none."], "caution": "The crystal's structure or ground state is in some doubt; see the notes after the results.", "values": {"is_altermagnet": false, "largest_spin_moment_within_a_sphere_μB": 1.27}, "structure": {"cell": {"a": 8.176, "b": 10.551, "c": 6.846, "beta": 111.19}, "sites": [["Ca", "2a", 0, 0, 0], ["Os", "2c", 0, 0, 0.5], ["Br", "4i", 0.2698, 0, 0.4109], ["Br", "8j", 0.1342, 0.1696, 0.7654]], "relaxed_in": "r²SCAN+rVV10", "starting_structure": "a calculated one from the Alexandria database"}, "ground_state": {"method": "r²SCAN+rVV10", "program": "dft", "energy_above_hull_meV_per_atom": 71, "magnetic_order": "antiferromagnetic", "kind_of_order_is_decided_in_this_method": false}, "notes_on_the_results": {"notes": ["It isn't an altermagnet, since a translation takes one spin's atoms to the other's, which makes the two spins' bands the same at every k-point. None of the orders that were searched is one.", "The remaining notes are on the crystal's structure and ground state.", "Started from a learned potential's guess instead, DFT relaxes the crystal into another form, with space group P-31m and 31.50 Å³ per atom, which is 16 meV per atom lower, and which the energy above the hull doesn't count.", "By the formula's charges, its Os has four 5d electrons, and in an octahedron spin–orbit coupling usually leaves such an ion with no moment (J = 0). So the real crystal may well have no moments on Os, and no order of them. In our tests K₂OsBr₆ and Ba₂YIrO₆ kept their moments even with the coupling, though both are really non-magnetic (Warzanowski et al., doi:10.1103/PhysRevB.108.125120, 2023; and Hammerath et al., arXiv:1707.06027, 2017)."]}}